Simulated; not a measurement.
{"formula": "Nb3Al2C", "space_group": "P4_132", "property": "core-level binding energy in X-ray photoemission", "of": {"line": "Nb 3d5/2"}, "method": {"name": "HSE06 without the valence electrons' spin–orbit coupling, with a core electron lifted to the Fermi level on one atom in a supercell of 48 atoms, and the valence electrons relaxed (ΔSCF)", "program": "dft", "known_error": "In our tests without moments, this calculation in HSE06 put 15 measured lines of elements past Ti too low by 0.4 to 2.8 eV, so only differences between one element's crystals should be set against measurements."}, "notes": ["The energies are the calculation's own, with no measured line to set their scale. In the supercell, the DFT code's search for a lower state of the electrons was off. Satellites, vibrations and surfaces are left out."], "values": {"binding_energy_from_the_fermi_level_eV": 202.01, "counted_from": "the Fermi level"}, "structure": {"cell": {"a": 7.095}, "sites": [["Nb", "12d", 0.125, 0.2056, 0.4556], ["Al", "8c", 0.0708, 0.0708, 0.0708], ["C", "4a", 0.375, 0.375, 0.375]], "relaxed_in": "r²SCAN", "starting_structure": "a calculated one from the Materials Project"}, "ground_state": {"method": "r²SCAN", "program": "dft", "energy_above_hull_meV_per_atom": 0, "magnetic_order": "none"}, "notes_on_the_results": {"notes": ["The same calculation in plain r²SCAN gives 203.38 eV. Part of that difference is the core's own, and alike in all of the element's crystals."]}, "run_times": {"this_property": ["HSE06 single point (24 atoms, 54 k-points): 97 s on 16 vCPUs (AMD EPYC).", "HSE06 ΔSCF core-level binding energy from a ground state and a spin-polarised core-hole run (48 atoms, 3×3×3 k-mesh): 24 min on 32 vCPUs (AMD EPYC).", "r²SCAN single point (24 atoms, 54 k-points): 15 s on 4 vCPUs (AMD EPYC).", "r²SCAN ΔSCF core-level binding energy from a ground state and a spin-polarised core-hole run (48 atoms, 3×3×3 k-mesh): 86 s on 16 vCPUs (AMD EPYC).", "Together these used 14 vCPU-hours."]}}